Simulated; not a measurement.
{"formula": "LaMgCu2Ga2", "space_group": "P-3m1", "property": "Bader charges", "method": {"name": "r²SCAN, with Bader's analysis of the density", "program": "our DFT code", "known_error": "In our tests on over 100 crystals, our DFT code's and VASP's mean charges of an element differed by 0.01 e in the median, and by about 0.3 e at most, in perchlorates, where our DFT code's match a calculation with all the electrons."}, "notes": ["A Bader charge is not an oxidation state: in a salt it's usually smaller, and in an alloy it also counts how the atoms share the space.", "Our own script averages the atoms' charges, and gives any maximum of the density on a bond between two like atoms of a non-metal or metalloid to those atoms.", "Electrons between the atoms, as in an electride, count as an atom's unless the density has a maximum there."], "structure": {"cell": {"a": 4.264, "c": 7.179}, "sites": [["La", "1a", 0, 0, 0], ["Mg", "1b", 0, 0, 0.5], ["Cu", "2d", "1/3", "2/3", 0.3266], ["Ga", "2d", "1/3", "2/3", 0.7068]], "relaxed_in": "r²SCAN", "starting_structure": "a calculated one from the Alexandria database"}, "values": {"mean_charges_e": {"La": 1.48, "Mg": 1.58, "Cu": -0.83, "Ga": -0.7}, "mean_basin_volumes_Å3": {"La": 24.0, "Mg": 5.8, "Cu": 19.6, "Ga": 22.0}}, "ground_state": {"method": "r²SCAN", "program": "our DFT code", "energy_above_hull_meV_per_atom": 53, "magnetic_order": "none"}, "run_times": {"this_property": ["Our DFT code, r²SCAN single point with Bader charges (6 atoms, 972 k-points): 17 s on 4 vCPUs (AMD EPYC)."]}}